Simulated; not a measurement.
{"material": "A free film of hexagonal (P-3m1) La2O3 with (01-11) faces, 6 layers of cations thick, at +2% biaxial strain, bare", "series": ["A free film of hexagonal (P-3m1) La2O3 with (01-11) faces, 6 layers of cations thick, bare. What changes is the strain."], "method": "Plane-wave PAW DFT in VASP 6.6.1, with static nuclei and a 600 eV cutoff, on a neutral periodic film of La12O18 with 14 Å of vacuum and a dipole correction. It was cut from the crystal's r²SCAN+rVV10 structure (indexed on a cell of 3.927, 3.927 and 6.079 Å at 90.0°, 90.0° and 120.0°), with a face of 4.006 × 7.382 Å at 74.3°. Energies are on a 3×1 k-mesh that is shifted off Γ. Levels are on a 4×2 one with Γ, which can miss a band's edge, and so are HSE06's energies, as differences from r²SCAN+rVV10's. One-shot HSE06 is HSE06's energy and levels on r²SCAN+rVV10's orbitals, without self-consistency. There is no vibrational energy, substrate or electrode. The learned potential PET-MAD, with an electrostatic term of ours, relaxed 186 arrangements of a face on 1 cut between the layers of cations, with the inside held, and then 18 whole films. With its steps, r²SCAN+rVV10 relaxed 1 structure. No larger cell was searched, and no other phase unless the film fell into it. Every atom was free, with no symmetry. The other functionals' values are single points on that structure and on its crystal's. By our own marks, a film keeps its phase if at most a twentieth of its middle layers' bonds break, as few are new, and as vectors they lie within 0.35 Å of the crystal's on average. A bond that moves by over 1.2 Å counts as broken.", "known_errors": ["r²SCAN+rVV10's bare surface energies, as means over Wulff shapes, against 17 measured on oxides, nearly all by calorimetry on powders: 28% off on average (our mark is 25%), and 7 are too large in size; the changes between them are 79% off (mark 50%), and 37 of 49 go the right way. This missed our marks. The measurements disagree too: monoclinic ZrO2 has 3.45 J/m² by its heat of solution (Radha et al., 2009), and 1.93 by that of adsorbing water (Drazin and Castro, 2015).", "r²SCAN+rVV10's shifts of the outer atoms, against 18 from diffraction on TiO2, Al2O3, MgO and ZnO: 64% off on average (our mark is 40%), and 12 are too large in size; 16 of 18 have the right sign. This missed our marks.", "The crystals' ionisation energies in HSE06, one-shot or self-consistent, against 9 from photoemission on oxides and GaN: 7% off on average (our mark is 10%), and 3 are too large in size; the changes between them are 71% off (mark 50%), and 24 of 27 go the right way. This missed our marks.", "A search with twice the effort, from another seed, found a lower form, by over 0.02 J/m², in 0 of 40 bare films that keep their phase. The largest gain was 0.00 J/m², or 0% of their mean surface energy.", "The records give the forms so found, but a film with no such start may have missed as much.", "In PBEsol, Quantum ESPRESSO's energies for each area differ from VASP's by 1.1% on average, in 82 of our bare films.", "On average over the 28 of our bare La2O3 films that had both, one-shot HSE06 differs from self-consistent HSE06 by 0.1% in the energy for each area, +0.13 eV (+2.4%) in the ionisation energy and +0.15 eV (+3.5%) in the gap."], "thickness_at_the_crystal's_density_nm": 1.74, "r²SCAN+rVV10_phase": "Of the 48 bonds that its middle has as cut, it has broken 0, and it has made 0 new. As vectors they lie 0.05 Å from the crystal's. The coordination there is 5.8. So it keeps its phase.", "energies": {"about": "The film's energy over that of its crystal under the same strain, for the area of its two faces, so it's their mean.", "surface_energy_J_per_m2": {"r²SCAN+rVV10": 0.96, "r²SCAN": 0.783, "PBEsol": 0.754, "LDA": 0.891, "one-shot HSE06": 0.71, "HSE06": 0.711, "spread_as_percent_of_the_main_value": 26}, "the_compound's_usual_phase": "hexagonal (P-3m1)", "the_film's_energy_over_that_phase's_crystal_meV_per_cation": {"r²SCAN+rVV10": 294.8, "r²SCAN": 237.1, "PBEsol": 239.1, "LDA": 290.4, "one-shot HSE06": 216.0, "HSE06": 216.7}, "its_own_crystal's_part_of_that_meV_per_cation": {"r²SCAN+rVV10": 10.6, "r²SCAN": 5.3, "PBEsol": 15.8, "LDA": 26.7, "one-shot HSE06": 5.7, "HSE06": 6.3}}, "r²SCAN+rVV10_stress": {"about": "The film's stress beyond its crystal's, as the mean of its two faces. It's positive where a face would shrink, and x is along the cell's first axis.", "surface_stress_N_per_m": {"xx": 2.22, "yy": 1.09, "xy": -0.02}, "the_crystal's_own_GPa": {"xx": 1.85, "yy": 2.12, "xy": 0.03}}, "levels_eV": {"the_top's_vacuum_over_the_bottom's": {"r²SCAN+rVV10": 0.0, "r²SCAN": 0.0, "PBEsol": 0.0, "LDA": 0.0, "HSE06": 0.0}, "about_the_edges": "Against the vacuum beside each face. The film's own edges are its last filled and first empty levels, wherever in the film they lie. The crystal's edges are those of the bulk, placed by the mean potential at the middle layers' cations, so they leave out surface states and confinement.", "the_film's_own_edges": {"r²SCAN+rVV10": {"top": {"ionisation_energy": 4.95, "electron_affinity": 1.12}, "bottom": {"ionisation_energy": 4.95, "electron_affinity": 1.12}, "gap": 3.83}, "one-shot HSE06": {"top": {"ionisation_energy": 5.66, "electron_affinity": 0.97}, "bottom": {"ionisation_energy": 5.66, "electron_affinity": 0.97}, "gap": 4.69}, "HSE06": {"top": {"ionisation_energy": 5.53, "electron_affinity": 0.95}, "bottom": {"ionisation_energy": 5.54, "electron_affinity": 0.95}, "gap": 4.58}}, "the_crystal's_edges": {"r²SCAN+rVV10": {"top": {"ionisation_energy": 5.12, "electron_affinity": 0.92}, "bottom": {"ionisation_energy": 5.12, "electron_affinity": 0.92}, "gap": 4.2}, "one-shot HSE06": {"top": {"ionisation_energy": 5.78, "electron_affinity": 0.36}, "bottom": {"ionisation_energy": 5.79, "electron_affinity": 0.36}, "gap": 5.42}, "HSE06": {"top": {"ionisation_energy": 5.71, "electron_affinity": 0.38}, "bottom": {"ionisation_energy": 5.71, "electron_affinity": 0.38}, "gap": 5.33}}}, "r²SCAN+rVV10_structure": {"about": "Coordinations are Hoppe's effective ones, with their weighted bond lengths. An anion's charge is Bader's, with its hydrogens'. A face's anions are those down to 1.2 Å under its outer layer of cations.", "space_group_within_0.05_A": "P-1", "its_cut_leaves_two_like_faces": true, "the_crystal": {"coordination": 5.9, "bond_A": 2.452, "bader_charge_e": 2.08, "anions": ["2 O on 4 cations at 2.39 Å, -1.36 e", "1 O on 6 cations at 2.73 Å, -1.43 e"]}, "layers_of_cations_from_the_top": {"coordination": [4.8, 5.9, 5.8, 5.8, 5.9, 4.8], "bond_A": [2.408, 2.446, 2.449, 2.449, 2.446, 2.408], "bader_charge_e": [2.07, 2.08, 2.08, 2.08, 2.08, 2.07]}, "spacings_between_them_A": [2.857, 2.914, 2.891, 2.914, 2.857], "their_changes_from_the_crystal's_percent": [-1.4, 0.6, -0.2, 0.6, -1.4], "each_face's_anions_and_any_foreign_ones_inside": {"top": ["2 O on 3 cations at 2.47 Å, -1.41 e", "1 O on 4 cations at 2.36 Å, -1.35 e"], "bottom": ["2 O on 3 cations at 2.47 Å, -1.41 e", "1 O on 4 cations at 2.36 Å, -1.35 e"]}, "cell_A": [[4.006, 0.0, 0.0], [2.003, 7.105, 0.0], [0.0, 0.0, 30.1]], "fractional_positions": {"O": "0.9944 0.0138 0.7678; 0.2144 0.5596 0.7346; 0.4245 0.1527 0.7101; 0.6075 0.7831 0.6747; 0.8274 0.3460 0.6479; 0.0369 0.9248 0.6139; 0.2328 0.5332 0.5784; 0.4439 0.1107 0.5469; 0.6589 0.6809 0.5187; 0.8459 0.3067 0.4813; 0.0607 0.8768 0.4531; 0.2720 0.4544 0.4216; 0.4676 0.0628 0.3861; 0.6782 0.6416 0.3521; 0.8967 0.2046 0.3252; 0.0814 0.8349 0.2899; 0.2855 0.4282 0.2654; 0.5120 0.9737 0.2322", "La": "0.5702 0.8642 0.7495; 0.8461 0.3108 0.7300; 0.1887 0.6208 0.6553; 0.4596 0.0795 0.6344; 0.8091 0.3807 0.5576; 0.0798 0.8391 0.5384; 0.4249 0.1485 0.4616; 0.6957 0.6069 0.4424; 0.0450 0.9082 0.3656; 0.3156 0.3668 0.3447; 0.6603 0.6767 0.2700; 0.9369 0.1233 0.2505"}}, "run_times": ["a crystal's r²SCAN+rVV10 relaxation in VASP, with steps from PET-MAD, 2 runs (5 atoms): 341 to 461 s each on 8 vCPUs (AMD EPYC).", "a search of the faces with the learned potential PET-MAD, 2 runs (30 atoms): 95 to 119 s each on 16 vCPUs (AMD EPYC).", "a film's r²SCAN+rVV10 relaxation in VASP, with steps from PET-MAD (30 atoms): 1,328 s on 16 vCPUs (AMD EPYC).", "a film's single points in VASP, in r²SCAN+rVV10, r²SCAN, PBEsol and the LDA, with Bader's charges by critic2 (30 atoms): 578 s on 16 vCPUs (AMD EPYC).", "a film's one-shot HSE06 single point in VASP, after one in r²SCAN+rVV10 (30 atoms): 649 s on 16 vCPUs (Intel Xeon).", "a film's HSE06 single point in VASP, after one in r²SCAN+rVV10 (30 atoms): 7,733 s on 32 vCPUs (Intel Xeon).", "a crystal's single points in VASP, in r²SCAN+rVV10, r²SCAN, PBEsol and the LDA, with Bader's charges by critic2, 3 runs (5 atoms): 144 to 197 s each on 8 vCPUs (AMD EPYC, Intel Xeon).", "a crystal's one-shot HSE06 single point in VASP, after one in r²SCAN+rVV10, 3 runs (5 atoms): 117 to 155 s each on 8 vCPUs (AMD EPYC).", "a crystal's HSE06 single point in VASP, after one in r²SCAN+rVV10, 3 runs (5 atoms): 1,237 to 1,448 s each on 16 vCPUs (AMD EPYC)."]}